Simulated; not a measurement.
{"series": "N in place of Si at the dislocations of 3C-SiC", "what_changes": "the dislocation", "about": "These values are gathered from the members' own records, and the series may have further members that aren't given here. A pair of members is compared in the methods that have both. The methods disagree on it if two put it in opposite orders, each by more than any stated margin, and it's otherwise too close to tell if one is within that margin. Signs are counted likewise. A percentage is null where the mean size is within the margin. Agreement between methods doesn't show that they're right.", "quantities": [{"quantity": "the binding energy at the best place found, with the Fermi level at mid-gap unless a note says otherwise, in eV (positive for attraction)", "methods_and_checks": ["Plane-wave PAW DFT, on periodic arrays of dislocations 1 to 4 nm apart. r²SCAN relaxed the structures, and the other methods are single points. This kind of calculation missed its small check against measurements. In Si, r²SCAN binds neutral O 44% and neutral B 90% more strongly than measured, and neutral Au 53% more weakly, though measurements average over sites. A weaker check of sites, mostly against images of nitride alloys, passed with 9 of 10: in eight cases in GaN, AlN and diamond (four from one experiment) r²SCAN puts the solute on the observed side of the core, as its size alone would, and in GaN it picks the dislocation that gathers more Al, but not the one that gathers more Mg. Binding energies in other hosts, and the charge levels, are unchecked."], "members": [{"member": "90° Shockley partial (C core; double period)", "note": "Its charge is +1 at the core and +1 in the perfect crystal. The guest has left its site and is bonded to Si, as when it changes places with a neighbour, both at the core and in the perfect crystal.", "r²SCAN": 2.04, "HSE06": 2.08, "dielectric-dependent r²SCAN hybrid": 2.14}, {"member": "90° Shockley partial (Si core; double period)", "note": "Its charge is +1 at the core and +1 in the perfect crystal. The guest has left its site and is bonded to Si, as when it changes places with a neighbour, both at the core and in the perfect crystal.", "r²SCAN": 2.06, "HSE06": 1.97, "dielectric-dependent r²SCAN hybrid": 2.12}, {"member": "30° Shockley partial (C core)", "note": "Its charge is +1 at the core and +1 in the perfect crystal. The guest has left its site and is bonded to Si, as when it changes places with a neighbour, both at the core and in the perfect crystal.", "r²SCAN": 1.46, "HSE06": 1.49, "dielectric-dependent r²SCAN hybrid": 1.54}, {"member": "30° Shockley partial (Si core)", "note": "Its charge is +1 at the core and +1 in the perfect crystal. The guest has left its site and is bonded to Si, as when it changes places with a neighbour, both at the core and in the perfect crystal.", "r²SCAN": 1.88, "HSE06": 1.85, "dielectric-dependent r²SCAN hybrid": 1.97}, {"member": "Lomer edge dislocation (C core)", "note": "Its charge is +1 at the core and +1 in the perfect crystal. The guest has left its site and is bonded to Si, as when it changes places with a neighbour, both at the core and in the perfect crystal. Its record lists doubts.", "r²SCAN": 2.13, "HSE06": 2.16, "dielectric-dependent r²SCAN hybrid": 2.18}, {"member": "Lomer edge dislocation (Si core)", "note": "Its charge is +1 at the core and +1 in the perfect crystal. The guest has left its site and is bonded to Si, as when it changes places with a neighbour, both at the core and in the perfect crystal. Its record lists doubts.", "r²SCAN": 2.29, "HSE06": 2.29, "dielectric-dependent r²SCAN hybrid": 2.35}, {"member": "perfect screw dislocation (glide set)", "note": "Its charge is +1 at the core and +1 in the perfect crystal. The guest has left its site and is bonded to Si, as when it changes places with a neighbour, both at the core and in the perfect crystal. Its record lists doubts.", "r²SCAN": 2.0, "HSE06": 1.78, "dielectric-dependent r²SCAN hybrid": 2.1}], "agreement": {"margin": 0.03, "all methods": {"on_each_member's_sign": {"agree": 7, "disagree": 0}, "on_each_pair's_order": {"agree": 18, "disagree": 1, "too_close_to_tell": 2}}, "HSE06 against r²SCAN": {"on_each_member's_sign": {"agree": 7, "disagree": 0}, "on_each_pair's_order": {"agree": 19, "disagree": 1, "too_close_to_tell": 1}, "mean_difference": -0.0343, "mean_absolute_difference_as_percent_of_the_mean_size": 3.2, "mean_absolute_difference_in_changes_between_members_as_percent_of_their_mean_size": 35.4}, "dielectric-dependent r²SCAN hybrid against r²SCAN": {"on_each_member's_sign": {"agree": 7, "disagree": 0}, "on_each_pair's_order": {"agree": 19, "disagree": 0, "too_close_to_tell": 2}, "mean_difference": 0.0771, "mean_absolute_difference_as_percent_of_the_mean_size": 3.9, "mean_absolute_difference_in_changes_between_members_as_percent_of_their_mean_size": 8.5}}}]}